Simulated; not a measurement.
{"fragment": "SiCl2SiCl3", "formula": "Si2Cl5", "face": "tetragonal MoSi₂(112)", "about": "Part of a network of reactions for the thermal atomic layer deposition of MoSi2 on itself. The slab was cut from the crystal at rev-vdW-DF2's lattice (a = 3.215, c = 7.867 Å), and is 8.3 Å thick, with its lowest 57% of atoms held and Si outermost. In rev-vdW-DF2 it had the lowest surface energy of 19 endings of 9 low-index faces that aren't polar, each in its smallest cell, at chemical potentials midway between those of the film's equilibria with its two neighbouring solids. In rev-vdW-DF2's tests of this slab with Cl, CO and an adatom, a finer k-mesh than the energies' moved an energy of adsorption by up to 0.02 eV (1.8%), a wider cell (where the site was the same) by 0.03 eV (2.3%), and more held layers by 0.09 eV (7.4%), where the percentages are of those energies' mean size. Its outer atoms shift off their symmetric places, in patterns that lie within 0.02 eV a cell of one another. The film is taken to be this form of the crystal, though it may grow in another, or be amorphous.", "method": "Plane-wave PAW DFT. rev-vdW-DF2 made the structures and vibrations, from starts that learned potentials proposed, and r²SCAN+rVV10, optB88-vdW and RPBE are single points on those structures. optB88-vdW is close kin to rev-vdW-DF2, so their agreement shows little, and RPBE has no dispersion, so it binds large fragments too weakly. A star marks what is adsorbed. Each fragment is alone in its cell on a clean face, where a film that grows is crowded and rough. Energies are electronic, with no zero-point energy unless they say so. The slab is Mo24Si60, with its lowest 48 atoms held, in a cell of 1.24 nm² by 27.5 Å, with a dipole correction. Its k-mesh is 2×2 shifted for structures and 3×3 for energies, which are extrapolated from a Gaussian smearing of 0.2 eV. Each energy had a search for lower electronic states. rev-vdW-DF2's also tested for a magnet, and the other methods have spin only where it found one. Free molecules and solids were relaxed in rev-vdW-DF2 too, in cells and meshes of their own, and each method has one cutoff for them and the slab. Atoms count as bonded within 1.22 times the sum of their covalent radii plus 0.1 Å, and hollows of different stacking aren't told apart. Wavenumbers are with the slab held still, so by the reduced mass the stretch of a bond to one of its atoms is too low, by up to about half where that atom is much the lighter.", "search": "The learned potential PET-MAD relaxed 112 starts, which were made by docking it at random sites. It then tried 96 changes to the lowest. Another learned potential relaxed 144 more starts. DFT relaxed 4 of the proposed structures.", "known_errors": ["Against 9 binding energies of H, O and small molecules on Ru, Rh and Ir, derived from measurements, the mean absolute error was 0.33 eV (29% of the mean size) in rev-vdW-DF2, 0.49 (43%) in r²SCAN+rVV10, 0.33 (29%) in optB88-vdW and 0.29 (25%) in RPBE. In rev-vdW-DF2, all of them were too strong. RPBE's error is mostly that of NH₃ and two alkanes, which it binds too weakly or not at all. In rev-vdW-DF2, 7 differences between them of over 0.2 eV (0.61 on average) were 25% off, and 100% had the right sign. So rev-vdW-DF2 missed our pass mark (0.2 eV and 25%, with differences under 50% off and 85% right in sign). Trends between faces are barely tested. No measured case had a halogen, a precursor or a large ligand, or was on Mo or a compound.", "A random 75 early fragments were searched again, about three times as hard and from another seed. In rev-vdW-DF2 that found a state over 0.1 eV lower (3% of a mean formation energy) in 6 of them, by at most 0.8 eV. The larger ones among them had had about 50 to 65 starts on PET-MAD, where later ones have 112."], "first_starts_that_became_something_else_on_PET-MAD": {"SiCl3SiCl* + Cl*": 31, "SiCl2SiCl2* + Cl*": 7, "SiCl2SiCl* + 2 Cl*": 2}, "formation_energy_eV": {"reaction": "5 HCl(g) + 2 SiH4(g) → SiCl2SiCl3* + 6.5 H2(g)", "rev-vdW-DF2": -5.35, "r²SCAN+rVV10": -5.53, "optB88-vdW": -5.61, "RPBE": -3.76, "range": "1.85 eV, 37% of their mean size (0.26 eV without RPBE)", "signs": "agree"}, "in_rev-vdW-DF2": {"bonded": "Si to 1 Si", "bonds_to_the_slab_Å": {"Si2–Si(s)": [2.34]}, "own_bonds_Å": {"Cl1–Si2": 2.08, "Si2–Cl3": 2.08, "Si2–Si4": 2.35, "Si4–Cl5": 2.07, "Si4–Cl6": 2.07, "Si4–Cl7": 2.05}, "bader_charge_e": -0.29, "bader_charges_e": {"Cl1": -0.73, "Si2": 1.37, "Cl3": -0.73, "Si4": 2.0, "Cl5": -0.74, "Cl6": -0.74, "Cl7": -0.72}, "work_function_eV": {"clean": 4.58, "with_it": 5.01}, "largest_move_of_a_slab_atom_Å": 0.09, "wavenumbers_cm-1": "10 19 21 40 42 58 84 88 97 115 135 168 185 202 267 372 477 525 538 543 573", "poses_and_their_eV_above_it_on_the_structures_mesh": [["Si to 1 Si", 0.0], ["Si to 1 Si", 0.04]], "structure_Å": "Cl1 0.00 0.00 3.00; Si2 0.60 -1.91 2.42; Cl3 2.51 -2.26 3.15; Si4 -0.82 -3.40 3.55; Cl5 -2.78 -3.03 3.01; Cl6 -0.35 -5.33 2.98; Cl7 -0.67 -3.28 5.59; Si(s) 0.61 -2.07 0.08"}, "run_times": ["a search for a fragment's poses with the learned potential PET-MAD (91 atoms): 530 s on 16 vCPUs (AMD EPYC).", "relaxations with a learned potential, and not DFT (91 atoms): 27 s on one shared H100.", "rev-vdW-DF2 relaxation of a slab, 5 runs (84 to 91 atoms): 23 to 204 s each on 16 vCPUs (AMD EPYC).", "rev-vdW-DF2 single point on a slab, with a search for lower electronic states, 3 runs (84 to 91 atoms): 18 to 249 s each on 16 vCPUs (AMD EPYC).", "r²SCAN+rVV10 single point on a slab, with a search for lower electronic states, 2 runs (84 to 91 atoms): 123 to 134 s each on 16 vCPUs (AMD EPYC).", "optB88-vdW single point on a slab, with a search for lower electronic states, 2 runs (84 to 91 atoms): 34 to 41 s each on 16 vCPUs (AMD EPYC).", "RPBE single point on a slab, with a search for lower electronic states, 2 runs (84 to 91 atoms): 23 to 28 s each on 16 vCPUs (AMD EPYC).", "rev-vdW-DF2 force constants of an adsorbate by finite differences in the DFT code, 2 runs (91 atoms): 237 to 390 s each on 16 vCPUs (AMD EPYC)."]}